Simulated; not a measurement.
{"material": "amorphous Ga₅₃In₂₆Zn₂₁ oxide", "family": "amorphous oxide semiconductors", "design": {"base": "Ga", "second": "Zn", "second_percent": 21, "third": "In", "third_percent": 26, "fourth": null, "fourth_percent": 0}, "nominal_atomic_percent": {"Ga": 22.13, "In": 10.86, "O": 58.25, "Zn": 8.77}, "method": "One cell of this glass, which learned potentials quenched from the melt and DFT then relaxed. One cell's values scatter about the glass's. Springs kept the hot anions from pairing. So fast a quench leaves more disorder than a real glass has, and the composition may really crystallise or unmix. VASP then calculated the cells in r²SCAN+rVV10 at one k-point, without spin. A cell counts as relaxed if no force is over 0.15 eV/Å. A learned potential proposes how the ions follow a strain or a field, and directions in which it slides are pinned. That can leave one cell's modulus a fifth too high. The moduli are Voigt's averages, an upper bound. Neighbours are counted within 1.32 times the cation's usual distance to its three nearest anions, and their means are over the cations. The mean bond length averages each kind of bond's median. The formation energy is from the elements' crystals and molecules, whose runs had their own cutoff and k-meshes, with no correction. The electrons' responses are plain r²SCAN's. ε∞ is from our DFT code, by perturbation theory on a 3×3×3 mesh, with the cells as VASP had relaxed them. The ions' part of κ is VASP's, with Born charges from a finite field at one k-point. The spectrum is VASP's, of independent electrons on a 3×3×3 mesh, with the empty bands raised by HSE06's shift. Tauc's line is fitted where α is 30,000 to 200,000 per cm, and no gap is given where it ends well below the cells' lowest transitions. The index is at 633 nm, from our DFT code's ε∞, with that spectrum's dispersion.", "check_against_measurements": {"summary": "Against measurements on dense films and bulk glasses of oxides and oxynitrides, this method's mean error, and its root-mean-square error in a change, were: density 1% low and 5% (45 cases); Young's modulus 18% low and 21% (29 cases); index 1% high and 3% (34 cases); dielectric constant κ 3% low and 37% (76 cases); Tauc gap 13% low and 23% (31 cases, and 1 with no value). Over amorphous materials of all sorts, they were 1% high and 2% for 50 bond lengths, and 1% high and 13% for 53 coordination numbers. No formation energy or thermal conductivity was compared. Those cases had ε∞ from VASP's finite field at one k-point, so the index and κ with our DFT code's ε∞ haven't been compared with measurements.", "properties": {"density": {"bar": "met", "least_change_taken_as_resolved": "12%"}, "Young's modulus": {"bar": "missed, with an error in a change of 21% (23% among films), against a bar of 11% and 64% for predicting no change", "least_change_taken_as_resolved": "26%"}, "refractive index": {"bar": "missed, with an error in a change of 4.1% among films, against a bar of 3.5% and 19% for predicting no change", "least_change_taken_as_resolved": "7%"}, "dielectric constant κ": {"bar": "missed, with an error in a change of 37% (45% among films), against a bar of 15% and 90% for predicting no change", "least_change_taken_as_resolved": "57%"}, "mean bond length": {"bar": "missed, with an error in a change of 2.7% among films, against a bar of 2% and 22% for predicting no change", "least_change_taken_as_resolved": "4%"}, "mean coordination number": {"bar": "missed, with an error in a change of 13% (15% among films), against a bar of 10% and 69% for predicting no change", "least_change_taken_as_resolved": "17%"}}}, "atoms_in_the_cell": {"Ga": 23, "In": 11, "O": 60, "Zn": 9}, "density_g_per_cm3": 5.759, "youngs_modulus_gpa": 110.987, "mean_coordination": 4.791, "mean_bond_length_angstrom": 1.986, "formation_energy_ev_per_atom": -1.863, "static_dielectric_constant": 12.487, "refractive_index": 2.013, "bulk_modulus_gpa": 99.97, "shear_modulus_gpa": 42.201, "electronic_dielectric_constant": 3.896, "hse06_gap_between_levels_at_gamma_ev": 2.891, "failures": [], "structure_from_the_learned_potential": {"cubic_cell_side_angstrom": 10.872, "positions_angstrom": {"Ga": [[10.537, 1.017, 10.643], [10.491, 4.007, 4.611], [3.83, 3.973, 4.046], [7.002, 8.206, 3.695], [3.912, 6.81, 9.228], [0.648, 1.667, 7.498], [0.156, 4.489, 0.403], [7.848, 4.446, 0.561], [1.854, 7.283, 7.01], [4.533, 5.81, 6.588], [1.961, 10.163, 6.346], [8.127, 0.333, 5.04], [3.465, 7.991, 4.28], [3.556, 9.341, 0.193], [9.208, 2.106, 2.226], [1.524, 5.854, 3.411], [0.186, 0.795, 4.303], [8.948, 8.451, 9.003], [6.879, 4.623, 5.083], [5.141, 10.419, 5.722], [6.224, 2.029, 10.016], [8.755, 0.327, 8.295], [8.753, 3.188, 6.785]], "In": [[10.34, 5.753, 8.46], [2.924, 3.863, 9.56], [7.113, 7.873, 6.609], [1.887, 4.228, 6.612], [9.375, 6.708, 2.41], [7.048, 5.125, 8.67], [1.037, 9.293, 1.928], [1.015, 9.266, 9.523], [6.528, 7.536, 0.762], [6.225, 2.159, 2.782], [5.89, 9.727, 9.129]], "O": [[4.132, 10.685, 9.874], [3.503, 5.636, 3.243], [9.154, 0.728, 1.002], [10.201, 1.557, 8.796], [1.868, 7.741, 3.34], [10.715, 2.696, 0.876], [7.042, 9.278, 2.044], [3.192, 2.556, 3.068], [3.712, 10.38, 1.704], [9.464, 5.424, 0.656], [7.406, 3.381, 9.991], [5.543, 9.13, 7.196], [5.726, 3.818, 3.888], [2.589, 2.567, 0.24], [9.972, 8.551, 1.731], [9.765, 10.454, 4.689], [0.858, 4.684, 9.635], [0.64, 5.939, 6.773], [7.526, 8.781, 10.22], [1.433, 4.948, 1.696], [9.723, 10.126, 9.662], [7.908, 3.415, 2.03], [7.06, 0.604, 9.116], [7.967, 1.34, 3.537], [5.092, 8.302, 3.523], [10.532, 5.698, 3.712], [3.998, 4.066, 5.916], [3.382, 9.73, 5.222], [8.645, 4.088, 5.096], [7.319, 6.69, 2.549], [4.549, 0.915, 6.775], [1.561, 4.316, 4.56], [2.633, 8.012, 8.522], [1.745, 10.776, 8.104], [0.842, 8.703, 6.304], [5.678, 1.576, 0.864], [8.251, 6.89, 8.098], [8.956, 4.317, 8.197], [8.654, 9.465, 7.377], [10.593, 7.647, 9.235], [8.418, 1.329, 6.641], [2.176, 2.613, 7.936], [4.733, 2.601, 9.007], [1.196, 0.905, 5.831], [10.57, 2.418, 3.531], [6.728, 3.794, 6.842], [6.78, 5.749, 10.719], [6.096, 6.233, 5.54], [5.08, 0.64, 3.923], [6.831, 9.877, 5.04], [5.436, 6.433, 8.135], [8.414, 7.764, 4.878], [10.712, 3.136, 6.397], [3.257, 6.947, 5.796], [4.85, 8.142, 10.446], [2.076, 8.319, 0.362], [1.392, 0.035, 3.18], [1.065, 10.764, 0.195], [3.821, 5.515, 10.534], [3.125, 5.389, 7.96]], "Zn": [[3.18, 0.639, 3.533], [1.647, 2.84, 1.933], [8.634, 9.777, 0.892], [3.78, 1.202, 0.606], [5.17, 2.685, 6.989], [5.408, 10.109, 2.605], [3.354, 5.586, 1.389], [9.864, 8.796, 5.721], [3.458, 0.99, 8.416]]}}, "structure_relaxed_by_dft": {"cubic_cell_side_angstrom": 10.838, "positions_angstrom": {"Ga": [[10.509, 1.026, 10.6], [10.469, 3.992, 4.601], [3.78, 3.986, 4.025], [6.953, 8.137, 3.696], [3.92, 6.803, 9.198], [0.658, 1.645, 7.48], [0.149, 4.494, 0.405], [7.815, 4.455, 0.589], [1.856, 7.24, 7.008], [4.532, 5.805, 6.556], [1.97, 10.128, 6.33], [8.104, 0.287, 5.015], [3.449, 7.953, 4.236], [3.533, 9.319, 0.205], [9.171, 2.1, 2.207], [1.507, 5.859, 3.414], [0.19, 0.798, 4.286], [8.931, 8.407, 8.974], [6.862, 4.646, 5.034], [5.127, 10.379, 5.712], [6.206, 2.013, 10.008], [8.723, 0.316, 8.263], [8.711, 3.162, 6.742]], "In": [[10.297, 5.717, 8.412], [2.915, 3.862, 9.547], [7.114, 7.856, 6.589], [1.884, 4.209, 6.599], [9.327, 6.71, 2.461], [7.028, 5.079, 8.648], [1.023, 9.278, 1.92], [1.023, 9.228, 9.484], [6.497, 7.505, 0.77], [6.194, 2.171, 2.801], [5.864, 9.69, 9.104]], "O": [[4.117, 10.664, 9.853], [3.486, 5.681, 3.237], [9.108, 0.721, 0.978], [10.157, 1.569, 8.762], [1.812, 7.752, 3.344], [10.652, 2.697, 0.862], [7.033, 9.223, 2.045], [3.205, 2.535, 3.043], [3.701, 10.35, 1.725], [9.43, 5.439, 0.688], [7.404, 3.357, 9.991], [5.517, 9.096, 7.174], [5.683, 3.848, 3.858], [2.54, 2.546, 0.234], [9.933, 8.525, 1.729], [9.756, 10.393, 4.671], [0.864, 4.682, 9.6], [0.625, 5.908, 6.722], [7.509, 8.741, 10.19], [1.429, 4.937, 1.701], [9.715, 10.086, 9.604], [7.868, 3.419, 2.061], [7.033, 0.591, 9.093], [7.941, 1.315, 3.524], [5.06, 8.264, 3.45], [10.497, 5.677, 3.728], [3.989, 4.062, 5.907], [3.376, 9.706, 5.177], [8.615, 4.068, 5.053], [7.271, 6.614, 2.549], [4.535, 0.912, 6.77], [1.601, 4.291, 4.538], [2.649, 8.029, 8.497], [1.72, 10.757, 8.084], [0.844, 8.672, 6.308], [5.66, 1.546, 0.891], [8.238, 6.84, 8.067], [8.931, 4.264, 8.174], [8.616, 9.413, 7.335], [10.587, 7.605, 9.186], [8.372, 1.301, 6.607], [2.178, 2.611, 7.928], [4.729, 2.629, 8.992], [1.227, 0.915, 5.797], [10.557, 2.422, 3.5], [6.701, 3.802, 6.798], [6.747, 5.736, 10.673], [6.086, 6.27, 5.486], [5.102, 0.64, 3.944], [6.813, 9.774, 5.023], [5.443, 6.412, 8.101], [8.429, 7.692, 4.825], [10.683, 3.114, 6.365], [3.246, 6.931, 5.769], [4.84, 8.127, 10.417], [2.068, 8.261, 0.381], [1.391, 0.076, 3.133], [1.074, 10.725, 0.19], [3.829, 5.504, 10.507], [3.095, 5.412, 7.937]], "Zn": [[3.186, 0.623, 3.562], [1.614, 2.801, 1.949], [8.595, 9.742, 0.888], [3.749, 1.21, 0.637], [5.142, 2.689, 6.97], [5.42, 10.098, 2.589], [3.295, 5.652, 1.375], [9.868, 8.714, 5.67], [3.444, 1.001, 8.41]]}}, "run_times": ["r²SCAN response to a field in our DFT code, 4 runs (98 to 103 atoms): 26 to 32 s each on one H100."]}